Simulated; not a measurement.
{"formula": "Sc3NiIr2", "space_group": "P-3m1", "property": "electric field gradients and quadrupole couplings", "method": {"name": "r²SCAN", "program": "dft", "known_error": "In our tests on 74 crystals, none a known magnet or with a U, 83 quadrupole couplings lay typically 10% from the measured ones, but small ones can be far off, and in four salts with nearly degenerate d orbitals Fe's Mössbauer splittings were mostly 1.6 to 3 times too large."}, "notes": ["Spin–orbit coupling is left out, which can move the gradients at and beside Ir. In our tests it moved some heavy elements' by next to nothing, and Bi's in Bi₂Se₃ by over half.", "The gradients are those of the magnetic state, whose order, uneven filling of the orbitals or slight distortion can give a site a gradient or an asymmetry that the structure's symmetry forbids. An NQR line leaves out the hyperfine field of that order, which would split it."], "caution": "Some of these results are doubtful; see the notes after them.", "structure": {"cell": {"a": 4.52, "c": 11.078}, "sites": [["Sc", "2c", 0, 0, 0.2482], ["Sc", "2d", "1/3", "2/3", 0.0827], ["Sc", "2d", "1/3", "2/3", 0.5845], ["Ni", "2d", "1/3", "2/3", 0.8312], ["Ir", "1a", 0, 0, 0], ["Ir", "1b", 0, 0, 0.5], ["Ir", "2d", "1/3", "2/3", 0.3308]], "relaxed_in": "r²SCAN", "starting_structure": "a guess, made by putting other elements into another crystal's structure, and relaxing or resizing it with learned potentials"}, "values": {"sites": null}, "ground_state": {"method": "r²SCAN", "program": "dft", "energy_above_hull_meV_per_atom": 2, "magnetic_order": "antiferromagnetic"}, "notes_on_the_results": {"notes": ["The gradients are for atoms at rest. Vzz is the tensor's principal value of largest size, in 10²¹ V/m², and η its asymmetry. C_Q is the size of eQVzz/h, for ¹⁹¹Ir, which has spin 3/2 and Q = +816 mb (Stone, IAEA, INDC(NDS)-0833, 2021). A site's number counts its element's sites in the structure's order. None is given as a value, since a gradient at Ir didn't settle.", "The gradient at Ir1 didn't settle, since its Vzz of about −0.13 changes by 0.27 on a coarser mesh of k-points.", "At Ir2, Vzz = −0.64 along c (towards a neighbouring Sc) and η = 0, so ¹⁹¹Ir has C_Q = 12.6 MHz and its NQR line at 6.29 MHz. A coarser mesh of k-points changes it by 11%.", "At Ir3, Vzz = −0.81 along c (towards a neighbouring Sc) and η = 0, so ¹⁹¹Ir has C_Q = 16.0 MHz and its NQR line at 7.98 MHz. A coarser mesh of k-points changes it by 14%.", "By Löwdin's projections, Ir2's d orbitals hold 8.16 electrons, and dxy + dx²−y² − (dxz + dyz)/2 − dz² is +0.01, with z along the axis of Vzz; Ir3's d orbitals hold 8.14 electrons, and dxy + dx²−y² − (dxz + dyz)/2 − dz² is 0.00, with z along the axis of Vzz. These counts move charge from anions to cations, so they compare only between sites with like neighbours, and to about 0.03 electron. A positive imbalance makes Vzz more positive, but uneven p orbitals, which aren't counted, often outweigh it.", "Vzz at other sites: Sc1 −0.69, Sc2 −0.31, Sc3 +0.97, Ni +0.05.", "At another element's site that isn't called unsure, a coarser mesh of k-points may change the gradient by up to a quarter, or by 0.04 × 10²¹ V/m² where it is small.", "The remaining notes are on the crystal's structure and ground state.", "Only some starts reach its moments, and DFT often gives such a metal moments that the real one lacks, so this one's may not be real."]}, "run_times": {"this_property": ["r²SCAN single point with electric field gradients, 2 runs (24 atoms, spin-polarised, 800 eV cutoff): 2.3 min (288 k-points) and 5.0 min (576 k-points) on 16 vCPUs.", "r²SCAN single point (24 atoms, 288 k-points, spin-polarised): 69 s on 16 vCPUs (Intel Xeon).", "Together these used 2.2 vCPU-hours."]}}